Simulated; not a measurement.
{"formula": "Sr3(PO4)2", "space_group": "P2_1/c", "property": "spin–orbit splittings at the band edges", "method": {"name": "r²SCAN with spin–orbit coupling", "program": "dft", "known_error": "In our tests on 11 semiconductors with no atom heavier than tellurium, r²SCAN's split-off energies were typically 5% under the measured ones (in Carrier and Wei, arXiv:cond-mat/0403409), while its gaps are usually too narrow, and its spin splittings have had only one test against measurement (Sakano et al., arXiv:1205.3005)."}, "notes": ["The bands, and so the gap, were made self-consistent with spin–orbit coupling, with no atom moved.", "The crystal has an inversion, which with time reversal keeps every level twofold, so no band's spins are split.", "The remaining notes are on the crystal's structure and ground state.", "The gap in r²SCAN is typically 20 to 30% too narrow, by our tests."], "values": {"r²SCAN_gap_without_the_coupling_eV": 5.0, "r²SCAN_gap_with_the_coupling_eV": 5.0, "valence_top_at": "Γ", "conduction_bottom_at": "Γ", "valence_spin_splitting_meV": 0, "valence_spin_splitting_coefficient_α_eV_Å": 0, "conduction_spin_splitting_meV": 0, "conduction_spin_splitting_coefficient_α_eV_Å": 0}, "structure": {"cell": {"a": 5.44, "b": 9.533, "c": 10.028, "beta": 118.65}, "sites": [["Sr", "2a", 0, 0, 0], ["Sr", "4e", 0.0571, 0.1332, 0.6569], ["P", "4e", 0.3267, 0.6725, 0.2504], ["O", "4e", 0.1818, 0.6006, 0.3334], ["O", "4e", 0.2063, 0.678, 0.7025], ["O", "4e", 0.2596, 0.5838, 0.1084], ["O", "4e", 0.3559, 0.1818, 0.1443]], "relaxed_in": "r²SCAN", "starting_structure": "a guess, made by putting other elements into another crystal's structure, and relaxing or resizing it with learned potentials"}, "ground_state": {"method": "r²SCAN", "program": "dft", "energy_above_hull_meV_per_atom": 99, "magnetic_order": "none"}, "notes_on_the_results": {"notes": ["Without the coupling, neither edge is a threefold level that lies clear of the other bands, so no split-off energy is given.", "The remaining notes are on the crystal's structure and ground state.", "The crystal lies 99 meV per atom above another structure of this formula, a measured one (COD 1529463) in space group R-3m."]}, "run_times": {"this_property": ["r²SCAN+SOC single point with band energies (26 atoms, 24 k-points, with a search for the band edges over many further k-points): 29 s on 16 vCPUs (AMD EPYC)."]}}